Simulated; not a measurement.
{"material": "amorphous Tm₀.₉Nb₀.₁O₁.₆ on Ge", "family": "amorphous insulators on silicon, germanium and other cubic channels", "design": {"channel": "Ge", "host": "Tm", "guest": "Nb", "share": 0.1, "nitrogen": 0}, "what": "one cell of amorphous Tm₀.₉Nb₀.₁O₁.₆", "formula": "Nb4Tm34O61", "method": "Quenched from the melt with the learned potential PET-MAD, which also gave the vibrations, and relaxed with its cell in r²SCAN (our DFT code). The gap with vibrations is from one snapshot, so its difference from the gap at rest is noisy. A gap is at Γ. It passes over one filled level for every 20 anions, and up to as many empty ones that are spread over fewer than ten atoms. The optical permittivity is from r²SCAN in VASP.", "check_against_measurements": {"summary": "This method failed its check, against internal photoemission from one group on 12 channels and photoemission from seven groups on silicon. Between channels, a change in the insulator's conduction edge over the channel's valence edge was 0.68 eV off (root mean square), where 0.5 was allowed and predicting no change gives 0.70. A change of insulator was 0.69 eV off for electrons, against 0.64, and 0.87 for holes, against 0.92. Without silica, both were about twice as far off as predicting no change. Against internal photoemission, the conduction edges of insulators other than silica lay 0.5 eV too low on silicon, on average, and 0.5 eV too high on germanium. Barriers for holes were 0.7 eV too high on average, and Al₂O₃'s and HfO₂'s on silicon 0.9 to 2.3 eV too high. Nine of the alloy channels weren't compared, SiGe among them. The channel's gap, which the barrier for electrons subtracts, is unchecked, as are the density, the permittivity and the bonds.", "properties": {}}, "known_limit": "Where our DFT code holds a lanthanide's 4f shell in the core, it uses pslibrary's PAW files with an added f projector. That projector was set by agreement with VASP, so a repeat in VASP isn't wholly independent.", "caveats": ["The learned potential treated Tm as Lu. DFT has Tm with its 4f shell in the core, so the edges leave out any 4f levels.", "By our own rule, a cell is partly crystallised if its cations' strongest Bragg peak is over half a perfect crystal's. Glassy ones have 0.15 to 0.4 of it, and some lie between.", "The hybrid's gaps of these glasses can miss those of real films by about 2 eV either way. Silica's is 9.9 eV against a measured 8.9 (Afanas'ev and Stesmans, 2000)."], "quench_ps": 15.0, "partly_crystallised": false, "density_g_cm3": 8.621, "optical_permittivity_zz": 3.949, "gap_ev": {"r2scan": 4.018, "hse06": 5.077, "dielectric_dependent_pbe0": 5.865, "dielectric_dependent_pbe0_with_vibrations": 5.433}, "cations": {"Nb": {"anions_around": 5.75, "median_bond_angstrom": 1.992}, "Tm": {"anions_around": 6.412, "median_bond_angstrom": 2.242}}, "largest_force_left_ev_angstrom": 0.035, "structure_from_learned_potential": {"lattice_angstrom": [[11.076, 0.0, 0.0], [0.0, 11.076, 0.0], [0.0, 0.0, 11.076]], "sites_fractional": [["Tm", 0.072, 0.3282, 0.2965], ["Tm", 0.1581, 0.652, 0.2195], ["O", 0.1959, 0.2988, 0.1433], ["Nb", 0.8638, 0.647, 0.3339], ["Tm", 0.2373, 0.2812, 0.7765], ["O", 0.7702, 0.8183, 0.708], ["Tm", 0.8759, 0.8336, 0.0549], ["Tm", 0.3615, 0.6328, 0.9915], ["O", 0.553, 0.7115, 0.9897], ["O", 0.3708, 0.3462, 0.6505], ["Tm", 0.8394, 0.1231, 0.2708], ["O", 0.8014, 0.766, 0.4374], ["O", 0.0619, 0.4214, 0.4579], ["Tm", 0.161, 0.8548, 0.9908], ["O", 0.3648, 0.0755, 0.6938], ["O", 0.8462, 0.0174, 0.1089], ["O", 0.3208, 0.7938, 0.862], ["Tm", 0.722, 0.0143, 0.748], ["O", 0.2201, 0.5327, 0.0788], ["O", 0.3732, 0.2568, 0.9133], ["Tm", 0.6422, 0.0505, 0.0516], ["Tm", 0.6626, 0.4264, 0.4201], ["Tm", 0.951, 0.7904, 0.7727], ["O", 0.5259, 0.7567, 0.2577], ["O", 0.986, 0.9456, 0.6524], ["O", 0.415, 0.0273, 0.3904], ["O", 0.8992, 0.3834, 0.9537], ["O", 0.8817, 0.1884, 0.579], ["Tm", 0.4548, 0.9436, 0.5692], ["O", 0.9949, 0.4876, 0.1959], ["Tm", 0.9165, 0.1597, 0.9871], ["O", 0.5793, 0.1026, 0.8555], ["Nb", 0.6513, 0.762, 0.862], ["O", 0.8632, 0.4447, 0.7025], ["Nb", 0.9678, 0.064, 0.5184], ["Tm", 0.5205, 0.2158, 0.6791], ["Tm", 0.6697, 0.8658, 0.3395], ["Tm", 0.4285, 0.6468, 0.409], ["O", 0.7796, 0.7496, 0.2112], ["Tm", 0.2294, 0.0971, 0.3638], ["O", 0.0272, 0.6781, 0.3759], ["O", 0.9498, 0.2465, 0.1617], ["Tm", 0.8107, 0.3828, 0.1397], ["Tm", 0.0804, 0.4084, 0.0281], ["Tm", 0.9887, 0.5242, 0.5903], ["Tm", 0.9606, 0.2796, 0.7376], ["O", 0.2741, 0.5332, 0.343], ["O", 0.5167, 0.4963, 0.3041], ["O", 0.2315, 0.0195, 0.1912], ["O", 0.9886, 0.9136, 0.9128], ["O", 0.6051, 0.0554, 0.601], ["O", 0.6816, 0.4724, 0.0313], ["O", 0.2664, 0.2842, 0.3757], ["O", 0.845, 0.1449, 0.8147], ["O", 0.0757, 0.6932, 0.6382], ["O", 0.8158, 0.6909, 0.9068], ["Tm", 0.3811, 0.8913, 0.2184], ["Tm", 0.4225, 0.9786, 0.8651], ["O", 0.8192, 0.5517, 0.4809], ["O", 0.6469, 0.0362, 0.254], ["Tm", 0.1749, 0.006, 0.7115], ["O", 0.8489, 0.995, 0.4213], ["O", 0.5589, 0.8004, 0.4922], ["O", 0.1441, 0.9884, 0.4951], ["O", 0.5618, 0.5549, 0.5338], ["Tm", 0.5411, 0.179, 0.3355], ["O", 0.5598, 0.2837, 0.4972], ["O", 0.45, 0.9962, 0.0572], ["O", 0.1143, 0.1734, 0.6616], ["O", 0.04, 0.7742, 0.1243], ["O", 0.0272, 0.1504, 0.3718], ["O", 0.7165, 0.2247, 0.0474], ["O", 0.1147, 0.7031, 0.8597], ["O", 0.4555, 0.24, 0.1668], ["O", 0.7249, 0.2778, 0.3017], ["O", 0.7148, 0.9088, 0.9355], ["O", 0.2822, 0.7812, 0.3589], ["Tm", 0.2955, 0.1513, 0.0592], ["Tm", 0.7602, 0.484, 0.8561], ["O", 0.3337, 0.5626, 0.8151], ["O", 0.2889, 0.7646, 0.1108], ["O", 0.3146, 0.6055, 0.5877], ["O", 0.7555, 0.526, 0.2644], ["Tm", 0.5444, 0.3252, 0.9873], ["O", 0.088, 0.2495, 0.9068], ["Tm", 0.3506, 0.4089, 0.2117], ["Tm", 0.4772, 0.5018, 0.6979], ["Tm", 0.6916, 0.691, 0.5804], ["Nb", 0.2411, 0.6906, 0.7395], ["O", 0.2322, 0.0223, 0.9044], ["O", 0.1239, 0.4216, 0.6949], ["O", 0.5449, 0.8599, 0.7633], ["O", 0.2716, 0.8383, 0.6391], ["Tm", 0.146, 0.7981, 0.4864], ["O", 0.4577, 0.4873, 0.0678], ["O", 0.5924, 0.3736, 0.7971], ["Tm", 0.2456, 0.4224, 0.5138], ["Tm", 0.6028, 0.5981, 0.1571], ["O", 0.6336, 0.6178, 0.7605]]}, "structure_after_r2scan": {"lattice_angstrom": [[11.072, -0.292, -0.117], [-0.292, 11.219, -0.096], [-0.117, -0.096, 11.005]], "sites_fractional": [["Tm", 0.0684, 0.3271, 0.296], ["Tm", 0.1435, 0.6337, 0.2094], ["O", 0.193, 0.285, 0.1444], ["Nb", 0.8628, 0.6514, 0.3437], ["Tm", 0.2337, 0.2779, 0.7652], ["O", 0.7733, 0.8308, 0.7096], ["Tm", 0.8731, 0.8223, 0.0583], ["Tm", 0.3658, 0.6361, 0.9988], ["O", 0.5613, 0.7071, 0.9884], ["O", 0.3656, 0.3521, 0.6439], ["Tm", 0.8374, 0.1261, 0.274], ["O", 0.8051, 0.7731, 0.4393], ["O", 0.0561, 0.4329, 0.4535], ["Tm", 0.171, 0.8554, 0.004], ["O", 0.3585, 0.0825, 0.6854], ["O", 0.8487, 0.005, 0.1207], ["O", 0.3269, 0.7937, 0.8762], ["Tm", 0.7216, 0.0209, 0.7374], ["O", 0.2247, 0.5219, 0.0756], ["O", 0.3691, 0.2577, 0.9065], ["Tm", 0.6522, 0.0564, 0.0386], ["Tm", 0.6607, 0.434, 0.4228], ["Tm", 0.9544, 0.791, 0.7751], ["O", 0.5263, 0.7589, 0.2501], ["O", 0.0029, 0.923, 0.6364], ["O", 0.4079, 0.0448, 0.3754], ["O", 0.9039, 0.3945, 0.9406], ["O", 0.8584, 0.1353, 0.6225], ["Tm", 0.4376, 0.9453, 0.5446], ["O", 0.006, 0.4767, 0.1867], ["Tm", 0.9695, 0.1019, 0.9959], ["O", 0.5816, 0.1018, 0.8479], ["Nb", 0.6507, 0.767, 0.8582], ["O", 0.8483, 0.4161, 0.6956], ["Nb", 0.9693, 0.0596, 0.5272], ["Tm", 0.5151, 0.2193, 0.671], ["Tm", 0.6791, 0.87, 0.3337], ["Tm", 0.4324, 0.656, 0.4054], ["O", 0.7776, 0.7435, 0.2129], ["Tm", 0.224, 0.1042, 0.3486], ["O", 0.03, 0.6855, 0.369], ["O", 0.9478, 0.2365, 0.1489], ["Tm", 0.8134, 0.3774, 0.1299], ["Tm", 0.0824, 0.394, 0.0228], ["Tm", 0.9826, 0.5106, 0.601], ["Tm", 0.9435, 0.2681, 0.7632], ["O", 0.2731, 0.5431, 0.339], ["O", 0.5205, 0.5017, 0.3025], ["O", 0.2258, 0.0081, 0.1743], ["O", 0.9959, 0.9165, 0.9228], ["O", 0.5907, 0.0581, 0.5958], ["O", 0.689, 0.4774, 0.0267], ["O", 0.2526, 0.2944, 0.3783], ["O", 0.8443, 0.1304, 0.8635], ["O", 0.0769, 0.6847, 0.6402], ["O", 0.8227, 0.6944, 0.9001], ["Tm", 0.39, 0.8978, 0.2206], ["Tm", 0.4238, 0.9777, 0.8551], ["O", 0.8158, 0.5646, 0.4933], ["O", 0.6438, 0.0361, 0.2502], ["Tm", 0.1765, 0.0074, 0.7107], ["O", 0.8481, 0.9942, 0.4194], ["O", 0.5633, 0.8135, 0.486], ["O", 0.1487, 0.9935, 0.484], ["O", 0.5557, 0.5639, 0.5322], ["Tm", 0.5481, 0.1847, 0.3226], ["O", 0.5562, 0.2877, 0.4904], ["O", 0.4542, 0.0003, 0.0505], ["O", 0.0932, 0.1635, 0.6583], ["O", 0.0385, 0.7645, 0.1194], ["O", 0.0174, 0.1583, 0.3842], ["O", 0.6825, 0.2369, 0.0697], ["O", 0.1154, 0.71, 0.8624], ["O", 0.4417, 0.2466, 0.1705], ["O", 0.7366, 0.2821, 0.3132], ["O", 0.722, 0.9066, 0.9357], ["O", 0.3132, 0.8114, 0.3938], ["Tm", 0.3, 0.1516, 0.0534], ["Tm", 0.762, 0.4918, 0.85], ["O", 0.3327, 0.569, 0.8178], ["O", 0.2867, 0.7576, 0.1264], ["O", 0.3144, 0.6151, 0.5909], ["O", 0.766, 0.5226, 0.2659], ["Tm", 0.5406, 0.3335, 0.9849], ["O", 0.092, 0.2363, 0.9041], ["Tm", 0.3492, 0.4126, 0.2112], ["Tm", 0.4745, 0.5092, 0.699], ["Tm", 0.6883, 0.706, 0.5798], ["Nb", 0.2426, 0.6945, 0.7453], ["O", 0.2339, 0.0196, 0.9011], ["O", 0.1168, 0.4128, 0.6998], ["O", 0.5439, 0.8546, 0.7612], ["O", 0.2713, 0.8454, 0.6523], ["Tm", 0.1491, 0.8019, 0.4913], ["O", 0.4603, 0.4895, 0.0678], ["O", 0.5867, 0.3799, 0.794], ["Tm", 0.2404, 0.435, 0.5126], ["Tm", 0.6125, 0.5987, 0.1565], ["O", 0.6405, 0.621, 0.755]]}, "run_times": ["r²SCAN and HSE06 on the channel's crystal in our DFT code (8 atoms): 44 s on 16 vCPUs (Intel Xeon).", "melt, quench and vibrations of the glass with PET-MAD, 6 runs (99 atoms): 1,556 to 1,687 s each on 4 vCPUs (AMD EPYC).", "r²SCAN relaxation of the glass in our DFT code, 6 runs (99 atoms): 271 to 730 s each on 16 vCPUs (AMD EPYC, Intel Xeon).", "levels of the glass in our DFT code, once with HSE06 and twice with dielectric-dependent PBE0, 6 runs (99 atoms): 265 to 635 s each on 16 vCPUs (AMD EPYC, Intel Xeon).", "melt and quench of the insulator on the channel with PET-MAD, 10 runs (224 atoms): 965 to 1,758 s each on 16 vCPUs (AMD EPYC).", "r²SCAN relaxation of the stack in our DFT code, 10 runs (224 atoms): 332 to 953 s each on 16 vCPUs (AMD EPYC, Intel Xeon)."]}